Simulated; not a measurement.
{"formula": "Fe4Rh5", "space_group": "I4/mmm", "property": "relaxed structure and formation energy", "method": {"name": "r²SCAN", "program": "dft", "known_error": "On magnetic metals in our tests, it missed measured formation enthalpies by 0.08 eV per atom and volumes by 2% on average. Its competing phases and elements may have used any of our builds. Put on one zero, their energies agreed within 0.13 meV per atom in nine of ten, but about one magnetic run in fifty ended in another state."}, "notes": ["A learned potential took the relaxation's first steps, and DFT finished it. No distortion of lower symmetry was looked for, except any that an order of spins or orbitals brings, so the crystal may be unstable against one.", "The hull is built from a list of measured and predicted phases of these elements, in the same method. Most of those were relaxed by a learned potential and then loosely by DFT, which in a few left the potential's cell as it was.", "In our tests the cohesive energies of 22 transition metals missed by 0.4 eV per atom on average, and a compound carries its elements' errors in proportion.", "The states at the Fermi level are averaged over about 0.1 eV.", "A label such as Rh1 counts that element's sites, in the structure's order.", "The formation energy is relative to ferromagnetic bcc Fe and fcc Rh.", "Our list of phases has no other structure of this formula, so none was compared.", "r²SCAN puts the magnetic metals Cr, Fe and Co too low in energy beside many of their compounds, so one that has been made can seem unstable, most of all where that element is among its competing phases. In our tests, the formation energies of CoSb, Co₂P, Zr₂Co, HfCo₂, FeGe, FeSi and Cr₃Si lay about 0.1 to 0.2 eV per atom above measured ones, but those of Pt's alloys with Cr or Fe (CrPt₃, FePt, FePt₃ and Fe₃Pt) lay about as far below.", "r²SCAN can give a metal moments that are too large, or that the real one lacks, and can choose the wrong order."], "caution": "Some of these results are doubtful; see the notes after them.", "structure": {"cell": {"a": 7.944, "c": 3.811}, "sites": [["Fe", "8i", 0.3288, 0, 0], ["Rh", "2a", 0, 0, 0], ["Rh", "8h", 0.3319, 0.3319, 0]], "relaxed_in": "r²SCAN", "before_relaxation": {"source": "a calculated one from the Alexandria database", "space_group": "I4/mmm", "cell": {"a": 7.98, "c": 3.823}, "sites": [["Fe", "8i", 0.3322, 0, 0], ["Rh", "2a", 0, 0, 0], ["Rh", "8h", 0.332, 0.332, 0]]}}, "values": {"formation_energy_eV_per_atom": -0.068, "energy_above_hull_meV_per_atom": 142, "cohesive_energy_eV_per_atom": 5.16, "band_gap_eV": 0.0, "states_at_fermi_level_per_eV_per_atom": 0.81, "unenhanced_sommerfeld_coefficient_mJ_per_K2_per_mol_of_atoms": 1.9, "density_g_per_cm3": 10.19, "volume_Å3_per_atom": 13.36, "magnetic_order": "ferromagnetic", "kind_of_order_is_decided_in_this_method": false, "net_moment_μB_per_formula_unit": 15.15, "dimensions_of_bonding": 3, "is_polar": false, "nearest_neighbours_Å": {"Fe–Rh": 2.61}, "neighbours": {"Fe": "7 Rh (1 at 2.61, 2 at 2.64 and 4 at 2.65 Å) and 5 Fe (4 at 2.71 and 1 at 2.72 Å) [cuboctahedron]", "Rh1": "4 Fe at 2.61 Å and 8 Rh at 2.68 Å [cuboctahedron]", "Rh2": "6 Fe (2 at 2.64 and 4 at 2.65 Å) and 6 Rh (2 at 2.65, 2 at 2.67 and 2 at 2.68 Å) [cuboctahedron]"}, "lowest_mixture_of_other_formulas": [{"formula": "FeRh", "space_group": "Pm-3m", "share_of_atoms": 0.852, "formation_energy_eV_per_atom": -0.235, "structure_is_from": "the Materials Project"}, {"formula": "FeRh7", "space_group": "Fm-3m", "share_of_atoms": 0.148, "formation_energy_eV_per_atom": -0.065, "structure_is_from": "Alexandria"}], "energy_above_that_mixture_meV_per_atom": 142}, "notes_on_the_results": {"notes": ["The magnetic order is undecided, since the lowest states are too close to rank with confidence."]}, "run_times": {"relaxation_and_ground_state": ["The learned potential PET-OMat, first guess at the structure, which DFT may not use (9 atoms): 8 s on 4 vCPUs (Intel Xeon).", "r²SCAN single point, 10 runs: from 9 s (9 atoms, 320 k-points, light settings) to 32 s (18 atoms, 160 k-points, spin-polarised, light settings) on 4 vCPUs, summing to 3.3 min.", "r²SCAN single point, 10 runs (spin-polarised): from 8 s (18 atoms, 160 k-points, light settings) to 46 s (18 atoms, 648 k-points) on 16 vCPUs, summing to 3.0 min.", "r²SCAN relaxation, 4 runs (spin-polarised): from 22 s (18 atoms, 180 k-points, 5 steps) to 81 s (36 atoms, 5×5×5 k-mesh, 5 steps) on 16 vCPUs, summing to 3.1 min.", "r²SCAN single point with band energies (9 atoms, 1,296 k-points, bands at 229 k-points, spin-polarised): 26 s on 16 vCPUs (AMD EPYC).", "Together these used 2.0 vCPU-hours."]}}